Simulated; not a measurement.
{"formula": "AgMgAsO4", "space_group": "I-4", "property": "doping limits", "method": {"name": "r²SCAN supercells of the charged native defects, at one k-point, corrected for their size, and set against HSE06's band edges", "program": "VASP 6.6.1, with our DFT code for the band edges and the permittivity, and pydefect 0.10.1 for the correction", "known_error": "Where two crystals' limits differed by 0.75 eV or more, the one with the lower value had reached the higher measured carrier density in 26 of 26 p-type pairs, mostly against three oxides, and 36 of 47 n-type ones, and in wide gaps the limits can be too hopeful by 0.7 eV or more."}, "notes": ["The limits are from vacancies of Ag, Mg, As and O; the vacancy of a whole AsO₄ ion; interstitial Ag, Mg, As and O; the antisites O on Ag, O on Mg, O on As, Ag on O, Mg on O, Mg on Ag, As on O, As on Ag, As on Mg, Ag on Mg and Mg on As. Net charges are in brackets, with any spin. With its electrons paired, each is taken at its usual charges, or, if it has none, at growing charges of both signs, up to one that is too great for it, and beyond 4 only as far as its ions' full charges lead. Unpaired electrons are tried where one of those states has a level for them. A listed state needn't be the defect's stable one anywhere in the gap, and at a high charge may include carriers that the host traps beside it. No molecular ion was calculated as an interstitial. The supercell has 56 atoms, and its images lie 10.5 Å apart. There, at one mean-value k-point, away from Γ, VASP relaxed 96 defect structures with PBEsol, and then, with r²SCAN, each defect's best at each charge that it held. A relaxation stops, often at its first step in the second functional, once it is predicted to gain under 4 meV more in the first or 8 meV in the second, and that gain is counted. One that runs out of steps may have up to 50 meV left. The size correction (after Kumagai and Oba) uses a static permittivity of 5.5 to 7.8 by axis.", "A limit is the Fermi level at which the first of these native defects costs nothing, and says nothing of whether a dopant dissolves or is shallow.", "The remaining notes are on the crystal's structure and ground state.", "r²SCAN puts Cu's and Ag's filled d levels too high, so such a compound's gap is typically 0.8 to 1.5 eV too narrow, and can close."], "caution": "Some of these results are doubtful; see the notes after them.", "structure": {"cell": {"a": 5.25, "c": 7.857}, "sites": [["Ag", "2a", 0, 0, 0], ["Mg", "2b", 0, 0, 0.5], ["As", "2c", 0, 0.5, 0.25], ["O", "8g", 0.1494, 0.2806, 0.3713]], "relaxed_in": "r²SCAN", "starting_structure": "a calculated one from the Alexandria database"}, "values": {"host_band_gap_eV": 3.52, "p_type_limit_above_valence_band_eV": 1.43, "n_type_limit_below_conduction_band_eV": 0.99, "growth_for_these_limits": "the one that needs the least gas", "are_only_lower_bounds": true}, "ground_state": {"method": "r²SCAN", "program": "our DFT code", "energy_above_hull_meV_per_atom": 55, "magnetic_order": "none"}, "notes_on_the_results": {"notes": ["Aligned by the mean electrostatic potential, HSE06's valence-band top lies 0.94 eV below r²SCAN's, and its conduction-band bottom 0.45 eV above r²SCAN's, whose gap is 2.12 eV with the supercell's settings. The chemical potentials are bounded by the crystal's competing phases, calculated in our DFT code with r²SCAN at 0 K, and by O₂ at 1000 K and 1 bar, with free energies from CODATA and the NIST-JANAF tables. Any lower form of its own formula is ignored. These energies put the crystal 55 meV per atom above its competing phases of other formulas, so it is taken as level with them, which narrows the chemical potentials' range or fixes them. No growth is in equilibrium with so unstable a crystal. Its own atoms' chemical potentials are on average 0.06 eV higher than those that are used, and one element's may be many times that, which could shift a limit either way.", "p-type limit: 1.43 eV, counted from the valence-band top into the gap. With the Fermi level there, interstitial Ag (+) costs nothing. This is with chemical potentials, counted from the elements at 0 K, of 0.00 eV for Ag, −5.69 eV for Mg, −2.32 eV for As and −0.93 eV for O, in equilibrium with elemental Ag, solid AgMg₄(AsO₄)₃ (structure by analogy), solid Ag₃AsO₄ (structure by analogy) and solid MgAs₂O₆ (structure by analogy). By these energies the crystal can't form from O₂ at 1000 K and 1 bar (−1.10 eV for O), so the growth that needs the least of that gas is taken, whether or not it is the best. For p-type doping it is usually the worst. The limit depends on how stable solid AgMg₄(AsO₄)₃, solid Ag₃AsO₄ and solid MgAs₂O₆ really are, for which only a predicted structure was used.", "In that growth, with the Fermi level at the valence-band top, the formation energies, in the order in which the donors would pin it, are −1.43 eV for interstitial Ag (+), −0.80 eV for interstitial Mg (2+), −0.38 eV for Mg on Ag (+), 0.07 eV for As on Mg (3+), 0.43 eV for As on Mg (2+, spin 1/2), 0.84 eV for interstitial As (3+), 0.35 eV for As on Mg (+), 0.38 eV for Ag on O (+), 1.33 eV for As on Ag (2+), 1.34 eV for Mg on O (2+), 2.80 eV for As on O (3+), 1.09 eV for the O vacancy (+, spin 1/2), 2.72 eV for As on O (2+, spin 1/2), 2.28 eV for As on Ag (+, spin 1/2), 5.97 eV for O on As (2+, spin 1/2), 4.32 eV for As on O (+), 5.64 eV for O on Mg (+, spin 1/2) and 6.24 eV for O on As (+, spin 1). Where a defect costs more at a greater charge, by these energies it never takes that charge with the Fermi level in the gap. For the AsO₄ vacancy (3+), interstitial As (2+), Mg on O (4+), As on Ag (4+) and a lower form of As on Ag (2+) there is only a rough estimate from PBEsol, by which each would pin the Fermi level later. Interstitial Ag (+) has 4 O at 2.42 Å.", "n-type limit: 0.99 eV, counted from the conduction-band bottom into the gap. With the Fermi level there, the Ag vacancy (−) costs nothing. This is in the same growth. The limit depends on how stable solid AgMg₄(AsO₄)₃, solid Ag₃AsO₄ and solid MgAs₂O₆ really are, for which only a predicted structure was used.", "In that growth, with the Fermi level at the conduction-band bottom, the formation energies, in the order in which the acceptors would pin it, are −0.99 eV for the Ag vacancy (−), −0.51 eV for Ag on Mg (−), −0.34 eV for the Mg vacancy (2−), 0.28 eV for O on Ag (2−, spin 1/2), 0.44 eV for interstitial O (2−), 0.86 eV for interstitial O (−, spin 1/2), 2.64 eV for O on Mg (2−), 4.62 eV for Mg on As (3−), 3.92 eV for Mg on As (2−, spin 1/2), 6.22 eV for O on As (3−), 5.96 eV for O on As (2−, spin 1/2), 3.22 eV for Ag on O (−), 3.63 eV for O on Ag (−), 4.51 eV for As on O (−), 4.67 eV for O on Mg (−, spin 1/2) and 6.56 eV for O on As (−, spin 1). Where a defect costs more at a greater charge, by these energies it never takes that charge with the Fermi level in the gap. For the As vacancy (5−), O on Mg (4−), O on As (5−), O on As (7−), Mg on O (2−) and Mg on O (4−) there is only a rough estimate from PBEsol, by which each would pin the Fermi level later. Around the Ag vacancy (−), its 4 nearest O (at first 2.40 Å away) move about 0.1 Å outwards.", "HSE06 often falls short in a gap this wide. DD-RSH-CAM, a hybrid whose exact exchange follows the crystal's screening in r²SCAN, puts the band edges 6.2 eV apart, by our DFT code and without spin–orbit coupling. In oxides that is often 0.5 eV or more too wide. With its edges in place of HSE06's, the same defects would give a p-type limit of 3.36 eV and an n-type limit of 1.71 eV. That can't be trusted across so large a difference, but the limits from HSE06 are probably too hopeful.", "The O vacancy (2+), interstitial As (5+), interstitial As (4+), O on Ag (+), O on Mg (2+), O on As (3+), Ag on O (3+), Ag on O (2+), As on O (5+) and the Mg vacancy (−) are left out, since each doesn't hold that charge here, and takes electrons from the valence band or from distant atoms. O on Ag (3−), Ag on O (3−), Ag on O (2−), As on O (3−) and As on O (2−) are left out, since each doesn't hold that charge here, and gives electrons to the conduction band or to distant atoms. Whether a defect holds a charge was tested only in PBEsol or r²SCAN, so a state that is left out might be held with the Fermi level between r²SCAN's band edge and HSE06's. A hole or an electron in a wide orbital that is made of a band's own states is taken to move with that band's edge from r²SCAN to HSE06. The formation energies above include that change, which is 0.94 eV for O on Mg (+, spin 1/2), 1.87 eV for O on Ag (−) and 0.94 eV for O on Mg (−, spin 1/2)."]}, "run_times": {"this_property": ["Our DFT code, r²SCAN single point (7 atoms, 72 k-points): 6 s on 4 vCPUs (AMD EPYC).", "Our DFT code, HSE06 single point with band energies (7 atoms, 5×5×5 k-mesh, bands at 1 k-point): 24 s on 16 vCPUs (AMD EPYC).", "Our DFT code, r²SCAN single point with band energies (7 atoms, 6×6×6 k-mesh, bands at 4 k-points): 8 s on 4 vCPUs (AMD EPYC).", "Our DFT code, r²SCAN DFPT Γ-point phonons, permittivity and Born charges with their ground state (7 atoms, 5×5×5 k-mesh, further k-points of its own for the field's response): 15 s on 16 vCPUs (AMD EPYC).", "pydefect, finite-size charge corrections, 132 runs: 1 to 3 s each on 4 vCPUs, summing to 4.7 min.", "Our DFT code, r²SCAN DFPT permittivity and Born charges with their ground state (7 atoms, 5×5×5 k-mesh, further k-points of its own for the field's response): 24 s on 4 vCPUs (AMD EPYC).", "Our DFT code, RPA@r²SCAN dielectric matrix at one q-point with its ground state (7 atoms, 9 k-points, 972 empty bands, 150 eV screening cutoff): 10 s on 16 vCPUs (AMD EPYC).", "Our DFT code, DD-RSH-CAM single point (7 atoms, 5×5×5 k-mesh): 41 s on 16 vCPUs (Intel Xeon).", "Our DFT code, DD-RSH-CAM's screened stand-in single point with band energies (7 atoms, 5×5×5 k-mesh, bands at 1 k-point): 55 s on 16 vCPUs (Intel Xeon).", "Its runs, timed or not, include those on the perfect crystal, and any on an element, but not those behind its hull of competing phases."]}}